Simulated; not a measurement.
{"material": "amorphous SiO₂/largely crystalline HfO₂ with an oxide layer of 50% Ga and 50% Sr", "family": "dipole layers between amorphous silica and largely crystalline hafnia", "design": {"dopant": "Sr", "codopant": "Ga", "share": 50}, "added_cations_1e14_per_cm2": {"Ga": 3.63, "Sr": 3.63}, "method": "Learned potentials made this structure. NEP89 quenched the two films, and PET-MAD relaxed them, and then, with every mass set to 25 u, melted the middle of the stack at 5000 K, held it at 3200 K for 4.5 ps, cooled it to 1400 K in 9 ps and then to 100 K, and relaxed it. r²SCAN at 500 eV (PAW, Γ point, dipole correction) then relaxed it for up to 12 steps, towards 0.12 eV/Å. Atoms tagged 0 stayed where the potentials put them, and those tagged 2 moved as one body. The undoped stacks' and crystalline oxides' values were calculated beforehand in the DFT code, with the same PAW files. A threshold shift is the vacuum step of a blank, which is the same stack with a layer of HfO₂, less this stack's.", "check_against_measurements": "This method missed its check: for six elements, differences between mean shifts were 0.32 V off, where 0.25 was allowed and predicting no change gives 0.44. That supports a large change's direction, and not its size. The other quantities are unchecked. No measured shift was compared for Ga. Measured with Sr alone, in other stacks: the most negative of five caps of unknown dose (Kirsch et al., Applied Physics Letters, 2008), whose shifts were 0.25 to 0.6 V in size (Sivasubramani et al., VLSI Symposium 2007).", "limits": "There is no silicon channel, gate metal or fixed charge, and the layer was put at the interface by hand. The potentials have no explicit long-range electrostatics. PET-MAD's energies favour large dipoles more than r²SCAN's do, so it probably exaggerates differences between layers. The slab's free faces can set its gap. The melt's height is fixed by an assumed volume for each oxide, which the added thickness mostly repeats.", "note": "This is one small glass. Its step scatters from glass to glass by 0.6 to 1.2 V, depending on the layer, so only the mean of many is a prediction. A state's shares are as the DFT code divides it among the atoms, and another division would give other shares.", "zero_of_the_shifts": "The blank only adds HfO₂ to HfO₂, which should shift nothing, yet its vacuum step lies 0.26 ± 0.05 V from that of the stack with no layer, for an unknown cause. So the zero of these shifts is unsure by about that much, and those from the blank were mostly more negative than the measured ones.", "threshold_shift_of_all_cells_V": {"mean": -0.615, "standard_error": 0.08, "cells": 128, "mean_from_the_stack_with_no_layer": -0.35}, "r2SCAN": {"vacuum_step_hafnia_less_silica_eV": -2.809, "slab_gap_eV": 3.016, "highest_filled_state_shares": {"Si": 0.03, "O": 0.95, "Hf": 0.0, "Sr": 0.01, "Ga": 0.0}, "lowest_empty_state_shares": {"Si": 0.0, "O": 0.39, "Hf": 0.61, "Sr": 0.0, "Ga": 0.0}, "threshold_shift_V": 1.014, "largest_force_left_eV_per_angstrom": 0.089, "dopants": {"Ga": {"effective_coordination_number": 4.05, "oxygen_bond_angstrom": 1.873, "share_of_its_oxygens_on_Si": 0.56, "share_of_its_oxygens_on_Hf": 0.38}, "Sr": {"effective_coordination_number": 4.7, "oxygen_bond_angstrom": 2.523, "share_of_its_oxygens_on_Si": 0.74, "share_of_its_oxygens_on_Hf": 0.16}}, "Si_O_Si_bridges": 41, "oxygens_on_one_Si": 14, "O_O_bonds": 0}, "structure_from_the_learned_potentials": {"cell_angstrom": [10.5, 10.5, 29.0], "elements": "Si O O Si O O Si O O O O O O O O O O O Si Si O Si O O O O Si Si O O Si O O Si Si O Si O Si Si O O O O Si Si O O O O O O O Si Si O O O Si Si Si O O Si O O O Si O O O Si O O O O Hf O O O O Hf O O O O Hf O O O O O O Hf O Hf O O Hf O O O O Hf Hf Hf Hf Hf O Hf Hf Hf Hf O Hf Hf Hf O Hf O O O O Hf O Hf O O O O O O O O O O Hf O O Hf O Hf O O Sr O Sr O Ga Sr O O O Ga O O Ga O Sr Ga O O", "tags": "001001101000110110010000100110111011001001111000011011011100100101110101111211211112112222121222212212221121211121221122111221112212122211222112111111111111111111", "positions_angstrom": [[9.808, 4.388, 6.17], [6.827, 3.411, 7.964], [3.036, 4.25, 16.138], [0.954, 9.727, 6.617], [6.502, 7.398, 5.621], [4.845, 6.812, 10.046], [2.926, 4.419, 9.075], [2.878, 5.903, 8.526], [8.382, 7.554, 9.987], [0.759, 0.532, 5.632], [5.803, 4.938, 6.173], [9.678, 7.114, 7.625], [7.198, 6.27, 14.147], [4.338, 0.298, 11.56], [9.866, 4.404, 7.785], [2.888, 8.322, 9.267], [8.935, 1.474, 12.353], [4.779, 7.23, 7.458], [6.358, 0.833, 6.605], [8.546, 0.307, 11.345], [8.28, 4.0, 5.776], [10.03, 7.358, 6.062], [0.396, 3.266, 5.677], [7.738, 0.859, 7.504], [6.454, 4.257, 10.497], [0.888, 8.255, 5.936], [6.811, 3.658, 6.367], [9.514, 7.97, 11.085], [2.103, 9.708, 11.349], [4.859, 0.7, 7.321], [0.23, 4.183, 9.091], [2.242, 7.034, 11.607], [5.51, 2.288, 12.575], [3.263, 0.778, 7.756], [5.862, 3.398, 9.287], [2.665, 4.195, 10.708], [3.914, 7.117, 8.802], [10.159, 9.804, 7.639], [5.676, 1.184, 11.352], [6.037, 6.415, 6.816], [4.265, 3.652, 8.783], [4.549, 6.06, 14.557], [5.774, 1.868, 9.905], [1.633, 3.804, 8.399], [6.028, 6.335, 15.271], [0.844, 1.93, 6.482], [7.196, 6.24, 7.975], [6.655, 10.052, 5.624], [10.175, 5.834, 5.495], [2.13, 1.799, 11.695], [0.084, 5.46, 10.042], [2.39, 1.992, 7.045], [0.366, 8.229, 10.215], [2.869, 0.556, 10.929], [7.415, 8.677, 6.018], [9.084, 9.343, 11.826], [0.196, 2.977, 10.268], [3.04, 0.898, 9.364], [9.21, 0.554, 8.151], [8.287, 7.394, 8.393], [1.455, 3.218, 11.338], [6.299, 2.237, 5.761], [8.869, 8.301, 5.374], [1.939, 8.277, 10.576], [10.222, 1.77, 7.682], [5.787, 2.643, 15.133], [6.904, 0.173, 11.527], [4.652, 2.477, 13.966], [7.6, 8.695, 7.661], [8.973, 0.503, 9.763], [2.43, 9.941, 7.285], [3.236, 5.029, 14.773], [3.992, 0.559, 17.704], [6.295, 0.376, 19.88], [4.521, 5.488, 18.092], [6.299, 9.06, 23.615], [2.878, 4.141, 18.116], [2.848, 0.214, 19.972], [2.801, 9.062, 23.616], [6.34, 2.945, 19.696], [8.096, 5.578, 18.202], [9.639, 9.58, 18.086], [9.784, 6.818, 12.207], [4.545, 6.657, 21.612], [0.836, 4.183, 12.486], [4.812, 8.52, 18.445], [4.544, 2.659, 23.188], [9.797, 6.621, 23.573], [1.047, 9.382, 21.803], [2.797, 3.808, 23.626], [9.717, 0.223, 19.939], [6.295, 1.366, 23.559], [9.75, 2.741, 19.625], [2.798, 10.497, 22.083], [1.04, 1.411, 21.603], [6.299, 10.497, 22.086], [4.543, 1.406, 21.603], [2.43, 8.362, 16.512], [9.798, 0.001, 22.089], [9.799, 9.064, 23.621], [6.278, 5.926, 19.897], [4.548, 9.38, 21.797], [8.048, 1.41, 21.607], [4.549, 7.913, 23.193], [1.025, 1.623, 19.442], [8.013, 1.608, 19.365], [1.045, 2.659, 23.193], [9.722, 4.215, 18.135], [6.292, 3.808, 23.616], [1.054, 6.755, 19.608], [8.192, 6.95, 19.531], [6.348, 4.385, 18.223], [8.05, 7.913, 23.194], [6.556, 5.129, 16.236], [6.296, 5.248, 22.092], [2.796, 5.248, 22.099], [4.39, 6.852, 19.511], [2.593, 8.011, 19.53], [1.048, 7.915, 23.198], [9.795, 1.369, 23.564], [1.318, 5.854, 17.812], [1.015, 3.171, 17.926], [5.824, 7.794, 15.921], [9.797, 5.251, 22.1], [8.051, 6.659, 21.611], [0.883, 6.872, 16.126], [8.437, 0.562, 17.64], [10.162, 8.361, 16.553], [8.048, 4.133, 21.806], [8.051, 9.382, 21.801], [9.896, 5.453, 19.911], [2.798, 6.62, 23.569], [2.859, 2.711, 19.58], [2.793, 1.366, 23.554], [1.046, 4.135, 21.811], [6.3, 6.618, 23.564], [2.83, 9.509, 18.168], [9.822, 5.405, 16.194], [4.543, 4.13, 21.801], [8.046, 2.662, 23.193], [9.795, 3.81, 23.625], [4.63, 1.578, 19.478], [2.757, 5.457, 19.95], [1.043, 6.662, 21.615], [4.937, 5.526, 11.841], [3.72, 3.837, 13.692], [8.003, 1.478, 14.867], [7.685, 8.5, 18.331], [6.224, 9.019, 17.307], [8.687, 3.858, 11.86], [4.772, 2.908, 17.742], [3.865, 1.191, 14.626], [8.53, 3.61, 14.216], [4.912, 1.469, 16.34], [9.987, 8.008, 19.439], [1.976, 6.048, 14.576], [0.805, 5.894, 11.723], [8.041, 3.146, 17.735], [4.054, 9.155, 14.716], [8.302, 5.068, 15.158], [6.02, 10.436, 16.132], [1.019, 0.052, 18.059]]}, "structure_after_r2SCAN": {"cell_angstrom": [10.5, 10.5, 29.0], "elements": "Si O O Si O O Si O O O O O O O O O O O Si Si O Si O O O O Si Si O O Si O O Si Si O Si O Si Si O O O O Si Si O O O O O O O Si Si O O O Si Si Si O O Si O O O Si O O O Si O O O O Hf O O O O Hf O O O O Hf O O O O O O Hf O Hf O O Hf O O O O Hf Hf Hf Hf Hf O Hf Hf Hf Hf O Hf Hf Hf O Hf O O O O Hf O Hf O O O O O O O O O O Hf O O Hf O Hf O O Sr O Sr O Ga Sr O O O Ga O O Ga O Sr Ga O O", "tags": "001001101000110110010000100110111011001001111000011011011100100101110101111211211112112222121222212212221121211121221122111221112212122211222112111111111111111111", "positions_angstrom": [[9.808, 4.388, 6.17], [6.827, 3.411, 7.964], [2.905, 4.665, 15.661], [0.954, 9.727, 6.617], [6.502, 7.398, 5.621], [4.883, 6.931, 10.027], [2.924, 4.417, 9.068], [2.878, 5.903, 8.526], [8.395, 7.539, 9.996], [0.759, 0.532, 5.632], [5.803, 4.938, 6.173], [9.678, 7.114, 7.625], [6.983, 6.812, 13.66], [4.34, 0.336, 11.586], [9.866, 4.404, 7.785], [2.868, 8.328, 9.22], [8.94, 1.543, 12.301], [4.779, 7.23, 7.458], [6.358, 0.833, 6.605], [8.535, 0.338, 11.343], [8.28, 4.0, 5.776], [10.03, 7.358, 6.062], [0.396, 3.266, 5.677], [7.738, 0.859, 7.504], [6.504, 4.242, 10.41], [0.888, 8.255, 5.936], [6.811, 3.658, 6.367], [9.519, 8.006, 11.09], [2.185, 9.653, 11.389], [4.859, 0.7, 7.321], [0.265, 4.2, 9.064], [2.235, 6.988, 11.481], [5.458, 2.473, 12.334], [3.263, 0.778, 7.756], [5.844, 3.386, 9.245], [2.629, 4.136, 10.661], [3.914, 7.117, 8.802], [10.159, 9.804, 7.639], [5.666, 1.24, 11.273], [6.037, 6.415, 6.816], [4.265, 3.652, 8.783], [4.373, 6.547, 14.207], [5.767, 1.832, 9.798], [1.645, 3.847, 8.328], [5.862, 6.889, 14.843], [0.844, 1.93, 6.482], [7.196, 6.24, 7.975], [6.655, 10.052, 5.624], [10.175, 5.834, 5.495], [2.092, 1.757, 11.691], [0.052, 5.422, 10.086], [2.39, 1.992, 7.045], [0.35, 8.311, 10.21], [2.857, 0.544, 10.92], [7.415, 8.677, 6.018], [9.045, 9.369, 11.824], [0.237, 2.939, 10.187], [3.042, 0.883, 9.37], [9.21, 0.554, 8.151], [8.287, 7.394, 8.393], [1.442, 3.191, 11.305], [6.299, 2.237, 5.761], [8.869, 8.301, 5.374], [1.933, 8.257, 10.527], [10.222, 1.77, 7.682], [5.664, 3.173, 14.797], [6.886, 0.243, 11.538], [4.564, 2.908, 13.628], [7.6, 8.695, 7.661], [8.958, 0.513, 9.762], [2.43, 9.941, 7.285], [3.119, 5.452, 14.304], [3.868, 1.06, 17.259], [6.179, 0.9, 19.38], [4.391, 6.017, 17.574], [6.181, 9.612, 23.103], [2.76, 4.644, 17.628], [2.708, 0.737, 19.47], [2.683, 9.614, 23.105], [6.253, 3.474, 19.2], [7.997, 6.08, 17.72], [9.539, 10.078, 17.577], [9.821, 6.89, 12.245], [4.428, 7.209, 21.101], [0.811, 4.125, 12.466], [4.691, 9.03, 17.946], [4.426, 3.211, 22.677], [9.679, 7.173, 23.062], [0.929, 9.934, 21.292], [2.679, 4.36, 23.115], [9.61, 0.757, 19.437], [6.177, 1.918, 23.048], [9.623, 3.277, 19.117], [2.68, 11.049, 21.572], [0.922, 1.963, 21.092], [6.181, 11.049, 21.575], [4.425, 1.958, 21.092], [2.295, 8.844, 15.987], [9.681, 0.553, 21.578], [9.681, 9.616, 23.11], [6.155, 6.455, 19.378], [4.43, 9.932, 21.286], [7.93, 1.962, 21.096], [4.431, 8.465, 22.682], [0.91, 2.136, 18.928], [7.905, 2.136, 18.856], [0.927, 3.211, 22.682], [9.602, 4.726, 17.618], [6.174, 4.36, 23.105], [0.927, 7.264, 19.086], [8.078, 7.47, 19.02], [6.228, 4.909, 17.725], [7.932, 8.465, 22.682], [6.456, 5.706, 15.784], [6.178, 5.8, 21.581], [2.678, 5.8, 21.588], [4.264, 7.374, 18.99], [2.458, 8.526, 18.992], [0.93, 8.467, 22.687], [9.678, 1.921, 23.053], [1.166, 6.364, 17.282], [0.897, 3.672, 17.436], [5.673, 8.371, 15.418], [9.68, 5.803, 21.588], [7.933, 7.211, 21.1], [0.73, 7.354, 15.581], [8.363, 1.082, 17.142], [10.038, 8.852, 16.061], [7.93, 4.685, 21.295], [7.934, 9.934, 21.29], [9.787, 5.98, 19.41], [2.68, 7.172, 23.058], [2.726, 3.236, 19.11], [2.675, 1.918, 23.043], [0.929, 4.687, 21.3], [6.183, 7.17, 23.053], [2.694, 9.998, 17.628], [9.669, 5.911, 15.66], [4.425, 4.682, 21.29], [7.928, 3.214, 22.682], [9.677, 4.362, 23.114], [4.499, 2.095, 18.995], [2.633, 5.988, 19.441], [0.926, 7.214, 21.104], [5.445, 5.786, 11.8], [3.717, 4.287, 13.253], [7.93, 1.979, 14.663], [7.569, 9.005, 17.826], [6.1, 9.547, 16.821], [8.71, 3.85, 11.484], [4.627, 3.437, 17.319], [3.72, 1.682, 14.307], [8.258, 4.103, 13.742], [4.804, 1.956, 15.94], [9.872, 8.531, 18.937], [1.795, 6.382, 14.074], [0.816, 5.877, 11.795], [7.923, 3.652, 17.206], [3.877, 9.666, 14.059], [8.165, 5.622, 14.595], [5.98, 11.006, 15.729], [0.902, 0.558, 17.541]]}, "run_times": ["melt and quench of 2 cells with the learned potential PET-MAD, 64 runs (162 atoms): 2,303 to 5,479 s each on 4 vCPUs (AMD EPYC, Intel Xeon).", "r²SCAN relaxation, 128 runs (162 atoms): 106 to 926 s each on 16 vCPUs (AMD EPYC, Intel Xeon).", "HSE06 single point, 4 runs (162 atoms): 407 to 569 s each on 16 vCPUs (AMD EPYC)."]}